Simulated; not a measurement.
{"formula": "Sr2Ni4AlGe3", "space_group": "P-4m2", "property": "optical response and colour of a metal", "method": {"name": "r²SCAN", "program": "dft", "known_error": "In our tests on 21 metals, its reflectance near 633 nm missed the measured one by 4 percentage points in the median, but by 19 to 28 in copper, TiN and AuAl₂, and in an earlier test by 38 in VN."}, "notes": ["The spectrum is that of independent particles, without local fields or spin–orbit coupling. The free electrons' damping isn't calculated, but taken as 0.1 eV. The transitions between bands are smeared by 0.1 eV, and their lifetimes, which would smooth peaks and dips, are left out.", "A reflectance is a flat surface's at normal incidence, and the colour is that of its mirror reflection in daylight. They and ε are means over polarisations. The film is free-standing and has that mean ε, and the sunlight is AM1.5G. The sphere is far smaller than the wavelength, and a value for a range is a mean over photon energy.", "The lowest plasmon is taken as the first energy at which ε₁ rises through zero with an ε₂ under 2, or under 5 if that zero is sharp. The strongest peak of energy loss can lie far higher. Over 8 eV ε₁ often grazes zero, so the plasmon can be many eV wide, and another zero could have counted. Its energy hasn't been tested against measurement."], "values": {"unscreened_plasma_energy_of_free_electrons_eV": 4.35, "least_unscreened_plasma_energy_over_polarisations_eV": 3.29, "polarisation_of_plasmon_and_onset": "across c", "lowest_plasmon_eV": 14.55, "interband_onset_eV": null, "reflectance_percent": {"450 nm": 41, "550 nm": 56, "633 nm": 62, "650 nm": 62}, "permittivity_at_633_nm": {"ε1": -7.1, "ε2": 13}, "interband_ε2": {"0.5 eV": 88, "0.75 eV": 42, "1 eV": 26, "1.25 eV": 21, "1.5 eV": 14, "2 eV": 12, "3 eV": 7.5, "5 eV": 5.9}, "plasmonic_quality_−ε1/ε2_at_633_nm": 0.55, "colour_CIELAB": {"L*": 80, "a*": 0, "b*": 15, "C*": 15}, "sunlight_absorbed_by_an_opaque_piece_percent": 37, "daylight_through_a_10_nm_film_percent": 39, "width_of_hyperbolic_range_eV": 0.0, "absorption_of_a_small_sphere_in_water_um2_per_um3": {"400 to 700 nm": 29, "700 to 1350 nm": 6.3}, "mean_interband_ε2_from_800_to_2500_nm": 33}, "structure": {"cell": {"a": 4.154, "c": 10.017}, "sites": [["Sr", "2g", 0, 0.5, 0.246], ["Ni", "1a", 0, 0, 0], ["Ni", "1b", 0.5, 0.5, 0], ["Ni", "2g", 0, 0.5, 0.629], ["Al", "1c", 0.5, 0.5, 0.5], ["Ge", "1d", 0, 0, 0.5], ["Ge", "2g", 0, 0.5, 0.8808]], "relaxed_in": "r²SCAN", "starting_structure": "a calculated one from the Alexandria database"}, "ground_state": {"method": "r²SCAN", "program": "dft", "energy_above_hull_meV_per_atom": 91, "magnetic_order": "none"}, "notes_on_the_results": {"notes": ["The free electrons' plasma energy is 4.35 eV (4.8 across c and 3.3 along c). The plasmon is given for light polarised across c, where the crystal conducts best. That polarisation's ε₁ first rises through zero at 3.75 eV, but with an ε₂ of 5.7 that is too damped to count as a plasmon. The lowest zero that is sharp, or has little loss, is the plasmon at 14.55 eV.", "For light polarised across c, the ε₂ of the transitions between bands is already over 1 at 0.3 eV, the lowest energy that is looked at, so no onset is given. A clear window, in which it stays under 1 just above the plasmon, is looked for only where the plasmon lies under 5 eV.", "At 633 nm, depending on the polarisation, it reflects 59% across c and 69% along c, a contrast of 10 points.", "The absorption of a small sphere of it in water has no strong, clear peak between 0.5 and 5 eV, but rises to 70 μm² per μm³ by 5 eV. The sphere's plasmon needs ε₁ near −3.5 and a small ε₂.", "From 2.85 eV to 3.75 eV, ε₁ is negative for one polarisation and positive for another, and that is the widest of several such stretches. But to count as hyperbolic it has to be larger in size than ε₂ in both, and no such range is 0.05 eV wide. Within that stretch it comes nearest at 3.24 eV, where ε is −1.7 + 7.8i across c and 1.9 + 5.4i along c."]}, "run_times": {"this_property": ["r²SCAN single point with independent-particle optics (10 atoms, 384 k-points, 192-point k-mesh for the optics, 155 bands, k·p interpolation between the k-points): 2.1 min on 4 vCPUs (AMD EPYC)."]}}